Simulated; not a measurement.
{"formula": "Ti3Sb", "space_group": "Pmmn", "property": "altermagnetism and spin splitting", "method": {"name": "r²SCAN", "program": "dft", "known_error": "Its classing of a given order agreed with a second analysis for all 137 antiferromagnets in our tests, so it is as sure as the calculated order and structure."}, "notes": ["The values leave out spin–orbit coupling.", "The remaining notes are on the crystal's structure and ground state.", "r²SCAN can give a metal moments that are too large, or that the real one lacks, and can choose the wrong order."], "caution": "The crystal's structure or ground state is in some doubt; see the notes after the results.", "values": {"is_altermagnet": false, "largest_spin_moment_within_a_sphere_μB": 0.84}, "structure": {"origin_choice": 2, "cell": {"a": 4.777, "b": 5.698, "c": 5.239}, "sites": [["Ti", "2a", 0.25, 0.25, 0.1474], ["Ti", "4e", 0.25, 0.5004, 0.6412], ["Sb", "2b", 0.25, 0.75, 0.1587]], "relaxed_in": "r²SCAN", "starting_structure": "a calculated one from the Open Quantum Materials Database"}, "ground_state": {"method": "r²SCAN", "program": "dft", "energy_above_hull_meV_per_atom": 61, "magnetic_order": "antiferromagnetic"}, "notes_on_the_results": {"notes": ["In the calculated order, spins are opposed in all of the Ti1–Ti1 pairs at 4.03 Å and in none at 4.78 Å. An element's sites are numbered as they come in the structure. The real crystal's pattern can be another.", "It isn't an altermagnet, since a translation takes one spin's atoms to the other's, which makes the two spins' bands the same at every k-point. None of the orders that were searched is one.", "The remaining notes are on the crystal's structure and ground state.", "The crystal lies 61 meV per atom above another structure of this formula, a measured one (COD 1531827) in space group Pm-3n."]}}